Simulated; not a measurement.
{"formula": "Ni5PdSbTe2", "space_group": "I4mm", "property": "orbital make-up of the electronic states", "method": {"name": "r²SCAN, with Löwdin's projections of the states", "program": "our DFT code", "known_error": "In our tests on 61 crystals, our DFT code and VASP agreed within 0.05 eV on a centre and 1 point on a share nine times in ten, but another choice of orbitals often changes a share by 10 to 60% of itself, and typically moves a centre by 0.1 eV, or by 0.3 for an early metal's d and 0.7 for a metal's p."}, "notes": ["Our DFT code projects the states on free atoms' orbitals, made orthogonal by Löwdin's method, and our own script averages over energy, so counts and shares are approximate.", "A shell's centre is the mean energy of the middle 80% of its filled states, over all its element's atoms, and its marks are the means around their 10% and 90% points. Its count includes its share of the bonds, so a formally empty shell has one too.", "Energies are from the Fermi level, and states are counted down to −12 eV, or −17 for Sb 5s, Sb 5p, Te 5s and Te 5p. A shell may have gaps between its marks, so its centre is a mean and needn't be a level. Weight in a distant band can pull a mark far out, and the centre too.", "Densities of states are of both spins, and are converged to about 5%, except beside narrow peaks and in dips. Those at the Fermi level are averaged over about 0.1 eV, so beside a steep edge they take in its tail.", "The rest of the states lies in shells that aren't named, such as most elements' outer s, or in no orbital, as between the atoms. Most metals' empty p shells aren't projected on, so their neighbours' counts and shares take in part of that weight.", "These states are calculated without spin–orbit coupling, which would split Sb 5p and Te 5p."], "values": {"filled_shells": {"Ni 3d": {"electrons_per_atom": 8.9, "centre_eV": -1.96, "lower_mark_eV": -3.8, "upper_mark_eV": -0.8}, "Pd 4d": {"electrons_per_atom": 9.3, "centre_eV": -3.09, "lower_mark_eV": -5.3, "upper_mark_eV": -1.3}, "Sb 5s": {"electrons_per_atom": 1.6, "centre_eV": -11.13, "lower_mark_eV": -12.2, "upper_mark_eV": -6.0}, "Sb 5p": {"electrons_per_atom": 3.6, "centre_eV": -5.28, "lower_mark_eV": -7.2, "upper_mark_eV": -2.7}, "Te 5s": {"electrons_per_atom": 1.8, "centre_eV": -12.49, "lower_mark_eV": -13.4, "upper_mark_eV": -6.9}, "Te 5p": {"electrons_per_atom": 4.3, "centre_eV": -4.45, "lower_mark_eV": -6.6, "upper_mark_eV": -1.1}}, "states_at_the_fermi_level_per_eV_per_atom": 0.5, "mean_states_per_eV_per_atom_in_ranges_from_the_fermi_level": {"−1.5 to 0 eV": 1.45, "−0.3 to 0 eV": 0.65, "0 to 0.3 eV": 0.54, "0 to 1.5 eV": 0.44}, "shares_at_the_fermi_level_percent": {"Ni 3d": 62, "Te 5p": 18, "Sb 5p": 7, "Pd 4d": 5, "Te 5s": 1, "Sb 5s": 1, "the rest": 6}, "states_at_the_fermi_level_per_eV_per_atom_of_its_element": {"Ni 3d": 0.55, "Pd 4d": 0.24, "Sb 5s": 0.036, "Sb 5p": 0.3, "Te 5s": 0.025, "Te 5p": 0.4}}, "structure": {"cell": {"a": 3.887, "c": 19.266}, "sites": [["Ni", "2a", 0, 0, 0], ["Ni", "4b", 0, 0.5, 0.0871], ["Ni", "4b", 0, 0.5, 0.4117], ["Pd", "2a", 0, 0, 0.3064], ["Sb", "2a", 0, 0, 0.4992], ["Te", "2a", 0, 0, 0.1673], ["Te", "2a", 0, 0, 0.8249]], "relaxed_in": "r²SCAN", "starting_structure": "a calculated one, made by putting other elements into a structure from the Materials Project or the Crystallography Open Database and relaxing it with the learned potential PET-OMat"}, "ground_state": {"method": "r²SCAN", "program": "our DFT code", "energy_above_hull_meV_per_atom": 32, "magnetic_order": "none"}, "notes_on_the_results": {"notes": ["Within 1.5 eV of the Fermi level the density of states, per eV and atom and averaged over about 0.1 eV, is highest (2.90) at the lower end of that range. Within 1.5 eV of the Fermi level it is lowest (0.17) at the upper end of that range."]}, "run_times": {"this_property": ["Our DFT code, r²SCAN single point with density of states (9 atoms, 9×9×9 k-mesh, 17×17×17 k-mesh for the density of states): 47 s on 16 vCPUs (AMD EPYC)."]}}